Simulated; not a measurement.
{"formula": "BaAgP", "space_group": "P6_3/mmc", "property": "Seebeck coefficient against doping and temperature", "of": {"carriers": "holes"}, "method": {"name": "Boltzmann equation at a constant relaxation time, on r²SCAN's bands with spin–orbit coupling and without rVV10", "program": "The DFT code and BoltzTraP2 26.3.1", "known_error": "In our tests on 18 doped crystals with gaps under 1 eV in r²SCAN, it missed 76 measured coefficients by 24 μV/K in the median, and nine in ten by under 100. Our checks add no k-points between the lines that a note describes, so a value can occasionally be off by several times what they show, above all where many bands cross near an edge, as in a supercell."}, "notes": ["The undoped values hang on the gap, and the coefficient above all on the assumption that electrons and holes have the same relaxation time. At 300 K they hold only for a perfect crystal, since a real one's defects can outnumber so few carriers.", "Each mass is that of one parabolic band with as many holes and the same conductivity or Seebeck coefficient. Those are of the holes alone, and count the undoped crystal's own among them.", "The values without an axis are for grains of all orientations side by side.", "While one sign of carrier conducts, the coefficient depends on how the relaxation time changes with energy, and not on its length. The second set of values has scattering in proportion to the density of states, which in doped crystals missed measurements by more, nearly always falling short, and sometimes had the wrong sign.", "The highest power factor is sought among the dopings of 10¹⁷ to 10²¹ per cm³ that give the coefficient the carriers' own sign, and leave the Fermi level within 0.5 eV of the gap.", "Doping only moves the Fermi level in the static crystal's bands, which is crude at 10²¹ per cm³. Phonon drag and polarons are left out, and whether the crystal can be so doped or so heated isn't calculated."], "caution": "Some of these results are doubtful; see the notes after them.", "values": {"net_doping_per_cm3": [1e+18, 1e+19, 1e+20, 1e+21], "seebeck_coefficient_microvolt_per_K": {"300 K": [382, 200, 65, null], "600 K": [299, 284, 119, null], "900 K": [129, 228, 162, null]}, "seebeck_coefficient_with_scattering_by_density_of_states_microvolt_per_K": {"300 K": [301, 138, 32, null], "600 K": [347, 221, 67, null], "900 K": [251, 234, 98, null]}, "seebeck_coefficient_by_axis_microvolt_per_K": {"a": {"300 K": [383, 200, 65, null], "600 K": [312, 286, 120, null], "900 K": [142, 235, 164, null]}, "c": {"300 K": [376, 191, 59, null], "600 K": [162, 268, 108, null], "900 K": [1, 149, 142, null]}}, "conductivity_over_relaxation_time_1e18_per_ohm_m_s": {"300 K": [0.12, 1.2, 11, null], "600 K": [0.2, 1.1, 10, null], "900 K": [1.0, 1.5, 9.2, null]}, "conductivity_over_relaxation_time_by_axis_1e18_per_ohm_m_s": {"a": {"300 K": [0.16, 1.6, 15, null], "600 K": [0.27, 1.5, 14, null], "900 K": [1.4, 2.1, 13, null]}, "c": {"300 K": [0.029, 0.28, 2.3, null], "600 K": [0.052, 0.25, 2.1, null], "900 K": [0.28, 0.35, 1.8, null]}}, "undoped_seebeck_coefficient_microvolt_per_K": {"300 K": 265, "600 K": 155, "900 K": 110}, "undoped_seebeck_coefficient_with_scattering_by_density_of_states_microvolt_per_K": {"300 K": 610, "600 K": 343, "900 K": 251}, "undoped_seebeck_coefficient_by_axis_microvolt_per_K": {"a": {"300 K": 312, "600 K": 178, "900 K": 123}, "c": {"300 K": -95, "600 K": -50, "900 K": -21}}, "undoped_conductivity_over_relaxation_time_1e18_per_ohm_m_s": {"300 K": 0.00098, "600 K": 0.14, "900 K": 1.0}, "undoped_conductivity_over_relaxation_time_by_axis_1e18_per_ohm_m_s": {"a": {"300 K": 0.0013, "600 K": 0.19, "900 K": 1.4}, "c": {"300 K": 0.00034, "600 K": 0.045, "900 K": 0.28}}, "undoped_carriers_of_each_sign_per_cm3": {"300 K": 5700000000000000.0, "600 K": 9.2e+17, "900 K": 7.2e+18}, "fermi_level_below_the_valence_band_top_eV": {"300 K": [-0.04, 0.03, 0.17, null], "600 K": [-0.12, -0.02, 0.16, null], "900 K": [-0.12, -0.07, 0.12, null]}, "conductivity_mass_in_electron_masses": {"300 K": [0.24, 0.24, 0.26, null], "600 K": [0.25, 0.26, 0.28, null], "900 K": [0.28, 0.28, 0.31, null]}, "seebeck_mass_in_electron_masses": {"300 K": [0.42, 0.45, 0.48, null], "600 K": [0.46, 0.46, 0.48, null], "900 K": [0.48, 0.48, 0.5, null]}, "highest_power_factor_over_relaxation_time_1e10_W_per_m_K2_s": {"300 K": 5.4, "600 K": 15, "900 K": 25}, "doping_at_that_power_factor_per_cm3": {"300 K": 3e+19, "600 K": 7e+19, "900 K": 1e+20}, "seebeck_coefficient_at_that_power_factor_microvolt_per_K": {"300 K": 125, "600 K": 138, "900 K": 143}, "gap_of_these_bands_eV": 0.39}, "structure": {"cell": {"a": 4.482, "c": 8.865}, "sites": [["Ba", "2a", 0, 0, 0], ["Ag", "2c", "1/3", "2/3", 0.25], ["P", "2d", "1/3", "2/3", 0.75]], "relaxed_in": "r²SCAN+rVV10", "starting_structure": "a measured one from the Crystallography Open Database"}, "ground_state": {"method": "r²SCAN+rVV10", "program": "dft", "energy_above_hull_meV_per_atom": 0, "magnetic_order": "none"}, "notes_on_the_results": {"notes": ["The undoped crystal's own electrons and holes change the coefficient by 10 μV/K or more up to 10¹⁸ per cm³ at 600 K and up to 10¹⁹ at 900 K, and the second set's often at heavier doping and lower temperature too. Those values hang on the gap, and on giving electrons and holes the same relaxation time. r²SCAN usually makes a gap too narrow. HSE06 gives these bands a gap of 0.74 eV.", "The bands have a gap of 0.39 eV, against a gap of 0.41 eV without spin–orbit coupling.", "Within 0.3 eV of their top, the valence bands have maxima at Γ (one valley) and at Γ (one valley, 0.03 eV lower).", "The sums count the calculated bands' states within 1.2 eV of the band edges, with BoltzTraP2's limit on the Fermi function's argument (fd._FD_XMAX) set to 60. For the second set, our script finds the mean squared velocity at each energy in bins of 0.005 meV, on up to eight randomly shifted k-meshes.", "BoltzTraP2 interpolated the bands from 298 k-points that symmetry leaves distinct, and misses further points near the edges by about 2 meV. The crystal's lattice planes lie up to 8.9 Å apart, so each k-point near a band edge was put on a line of 20 across the zone, at right angles to those planes. As a check, the sums were repeated with lines of half as many, and with a Fourier series that is smoother from one line to the next, each time with other random shifts. That changes the given tables of Seebeck coefficients and conductivities by 4% or less, with a coefficient's size taken as at least 86 μV/K and at most 500.", "A null Seebeck coefficient at one doping is where the Fermi level would lie over 0.5 eV beyond the gap, which wasn't calculated.", "The remaining notes are on the crystal's structure and ground state.", "In r²SCAN+rVV10, a gap as narrow as this crystal's is often half the real one, or less."]}, "run_times": {"this_property": ["r²SCAN single point, 2 runs (6 atoms): 4 s (75 k-points) and 5 s (405 k-points) on 4 vCPUs (Intel Xeon 6975P-C).", "r²SCAN single point with band energies, 2 runs (6 atoms, 196 k-points): 7 s (bands at 8 k-points) and 10 s (bands at 77 k-points) on 4 vCPUs (Intel Xeon).", "r²SCAN+SOC single point with band energies, 3 runs (6 atoms, 196 k-points): from 9 s (bands at 22 k-points) to 14 s (bands at 84 k-points) on 16 vCPUs (AMD EPYC), summing to 35 s.", "r²SCAN+SOC single point with band energies, 2 runs (6 atoms, 196 k-points): 12 s (bands at 9 k-points) and 92 s (bands at 193 k-points) on 4 vCPUs.", "BoltzTraP2, band interpolation and Boltzmann transport, 3 runs (6 atoms, 7 bands): from 20 s to 36 s (both of those: 298 irreducible k-points) on 4 vCPUs (AMD EPYC), summing to 87 s.", "BoltzTraP2, band interpolation and search for valleys (6 atoms, 7 bands, 111 irreducible k-points): 10 s on 4 vCPUs (Intel Xeon).", "Together these used 24 vCPU-minutes."]}}